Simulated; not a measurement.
{"step": "Mo(CO)3* → Mo(CO)2* + CO*", "face": "tetragonal MoSi₂(110)", "about": "Part of a network of reactions for the thermal atomic layer deposition of MoSi2 on itself. The slab was cut from the crystal at rev-vdW-DF2's lattice (a = 3.215, c = 7.867 Å), and is 6.8 Å thick, with its lowest 50% of atoms held and Mo and Si outermost. In rev-vdW-DF2 its surface energy is 8% above that of the lowest face that was tried, (112), at chemical potentials midway between those of the film's equilibria with its two neighbouring solids. In rev-vdW-DF2's tests of this slab with Cl, CO and an adatom, a finer k-mesh than the energies' moved an energy of adsorption by up to 0.005 eV (0.2%), a wider cell (where the site was the same) by 0.007 eV (0.3%), and more held layers by 0.04 eV (2.1%), where the percentages are of those energies' mean size. The film is taken to be this form of the crystal, though it may grow in another, or be amorphous.", "method": "Plane-wave PAW DFT in our DFT code. rev-vdW-DF2 made the structures and vibrations, from starts that learned potentials proposed, and r²SCAN+rVV10, optB88-vdW and RPBE are single points on those structures. optB88-vdW is close kin to rev-vdW-DF2, so their agreement shows little, and RPBE has no dispersion, so it binds large fragments too weakly. A star marks what is adsorbed. Each fragment is alone in its cell on a clean face, where a film that grows is crowded and rough. Energies are electronic, with no zero-point energy unless they say so. The slab is Mo28Si56, with its lowest 42 atoms held, in a cell of 1.25 nm² by 22.5 Å, with a dipole correction. Its k-mesh is 2×2 shifted for structures and 3×3 for energies, which are extrapolated from a Gaussian smearing of 0.2 eV. Each energy had a search for lower electronic states. rev-vdW-DF2's also tested for a magnet, and the other methods have spin only where it found one. Wavenumbers are with the slab held still, so by the reduced mass the stretch of a bond to one of its atoms is too low, by up to about half where that atom is much the lighter. Reactants and products are each at their lowest found, and apart, from runs that aren't among those timed here. Atoms count as bonded within 1.22 times the sum of their covalent radii plus 0.1 Å, and hollows of different stacking aren't told apart.", "search": "The learned potential PET-MAD began 18 scans and 40 guesses with the bonds half made, and refined the lowest, which it also tried at 24 other places. Another learned potential climbed from 32 copies of the lowest tops. DFT tried 1 of the lowest paths, and a lower one may exist. Moves between sites and conformers are taken to be faster than the step. One calculator jumped between all these structures, which is the likely cause of any warning on its trajectory's energy.", "known_errors": ["Against 15 barriers of small molecules on Ru, Rh, Ir and NiAl, derived from measurements (three are those of functionals that match molecular beams, one of them RPBE), the mean absolute error was 0.41 eV (46% of the mean size) in rev-vdW-DF2, 0.50 (55%) in r²SCAN+rVV10, 0.35 (39%) in optB88-vdW and 0.16 (18%) in RPBE. On average rev-vdW-DF2 put the 7 from the gas 0.56 eV (77%) too low, the 5 splittings on the surface 0.29 eV (31%) too low and the 3 recombinations 0.28 eV (22%) too high. In rev-vdW-DF2, 29 differences between them of over 0.2 eV (0.87 on average) were 58% off, and 86% had the right sign. So rev-vdW-DF2 missed our pass mark (0.2 eV and 25%, with differences under 50% off and 85% right in sign). RPBE met it. Trends between faces are barely tested. No measured case had a halogen, a precursor or a large ligand, or was on Mo or a silicide.", "In all 26 whole reactions that were checked against tabulated enthalpies (of metal halides, carbonyls and RuO₄), all four methods put the way from the gaseous precursor to the film too far uphill, by a mean 1.6 to 1.9 eV a molecule (47% to 57% of the mean size). Their spread doesn't show this error, and how it's shared among the steps is unknown.", "A random 162 steps were searched again on PET-MAD alone, about three times as hard and from another seed. In rev-vdW-DF2 its top was over 0.1 eV lower (about 14% of a typical barrier) in 24, and that much higher in 11. Only 10 of the lower ones were converged saddles that lead to the products, and those were at most 0.5 eV lower.", "As a test of the program alone, VASP made r²SCAN+rVV10 single points on the same structures for 1099 steps of smaller fragments without spin. Its barriers differed from our DFT code's by a mean 0.004 eV (0.6% of their mean size), and by at most 0.03."], "outcome": "On the lowest proposed path DFT found no saddle, and its products relaxed straight back to the reactants. The path may rise further, so the barrier is a lower bound for it. The top is no stationary point: DFT relaxed it with its reacting coordinates held where PET-MAD's path was highest, and with springs on any other bond within the adsorbate that was about to part.", "top_above_the_reactants_eV": {"rev-vdW-DF2": 0.59, "r²SCAN+rVV10": 0.68, "optB88-vdW": 0.56, "RPBE": 0.45, "range": "0.23 eV, 40% of their mean size (0.12 eV without RPBE)"}, "reaction_energy_eV": {"rev-vdW-DF2": -0.6, "r²SCAN+rVV10": -0.53, "optB88-vdW": -0.56, "RPBE": -0.49, "range": "0.11 eV, 20% of their mean size (0.07 eV without RPBE)", "signs": "agree"}, "rates": {"about": "By transition-state theory, at kT/h over the highest in free energy of the top and the two sides, with no tunnelling, diffusion or count of equivalent paths. Where two fragments meet, a constant is per site, and is to be multiplied by both coverages. The adsorbate's atoms vibrate harmonically on a rigid slab, with imaginary modes and those under 50 cm⁻¹ raised to that, which understates the entropy of what is loosely bound.", "°C": [200, 300, 400], "forward": {"rev-vdW-DF2_zero_point_change_to_the_top_eV": -0.03, "rev-vdW-DF2_prefactor_over_the_top_at_300_°C_per_s": "5.9e+13", "log10_rate_constant_per_s": {"rev-vdW-DF2": [7.7, 8.8, 9.6], "r²SCAN+rVV10": [6.8, 8.1, 9.0], "optB88-vdW": [8.0, 9.1, 9.8], "RPBE": [9.2, 10.0, 10.6], "range": [2.4, 1.9, 1.6], "range_without_RPBE": [1.2, 1.0, 0.8]}}, "backward": {"rev-vdW-DF2_zero_point_change_to_the_top_eV": -0.01, "rev-vdW-DF2_prefactor_over_the_top_at_300_°C_per_s": "3.2e+13", "log10_rate_constant_per_s": {"rev-vdW-DF2": [0.9, 3.1, 4.7], "r²SCAN+rVV10": [0.7, 3.0, 4.6], "optB88-vdW": [1.7, 3.8, 5.3], "RPBE": [3.5, 5.3, 6.6], "range": [2.8, 2.3, 2.0], "range_without_RPBE": [1.0, 0.8, 0.7]}}}, "in_rev-vdW-DF2": {"apart": {"Mo(CO)3*": "Mo to 2 Mo and 2 Si; C to 1 Mo; C to 1 Si; O to 1 Mo", "Mo(CO)2*": "Mo to 2 Mo and 2 Si; C to 1 Mo (×2)", "CO*": "C to 1 Mo"}, "along_the_path": {"before": {"eV_against_the_top_on_the_structures_mesh": -0.25, "parting_Mo1–C4_Å": 2.51, "bonded": "Mo to 2 Mo and 2 Si; C to 1 Mo"}, "top": {"eV_against_the_top_on_the_structures_mesh": 0.0, "parting_Mo1–C4_Å": 3.23, "bonded": "Mo to 2 Mo and 2 Si; C to 1 Mo"}}, "at_the_top": {"bonds_to_the_slab_Å": {"Mo1–Si(s)": [2.33, 2.75], "Mo1–Mo(s)": [3.07, 3.09], "C4–Mo(s)": [2.01]}, "own_bonds_Å": {"Mo1–C2": 1.96, "C2–O3": 1.17, "C4–O5": 1.17, "Mo1–C6": 1.96, "C6–O7": 1.17}, "bader_charge_e": -0.72, "bader_charges_e": {"Mo1": 0.65, "C2": 0.65, "O3": -1.11, "C4": 0.68, "O5": -1.13, "C6": 0.65, "O7": -1.11}, "work_function_eV": {"clean": 4.45, "with_it": 4.9}, "d_band_centre_of_the_bonded_atoms_when_clean_eV": -0.11, "largest_move_of_a_slab_atom_Å": 0.38, "wavenumbers_cm-1": "21i 34 42 46 53 79 93 101 191 325 374 379 386 413 415 417 468 504 1838 1869 1885", "structure_Å": "Mo1 0.00 0.00 1.89; C2 -1.43 -1.15 2.58; O3 -2.28 -1.75 3.13; C4 3.17 -0.61 2.01; O5 3.22 -0.63 3.18; C6 -0.87 1.62 2.57; O7 -1.41 2.51 3.11; Si(s) 0.57 -0.10 -0.36; Si(s) -2.04 0.40 0.10; Mo(s) -1.18 -2.06 -0.05; Mo(s) -0.33 2.38 -0.05; Mo(s) 3.04 -0.57 0.00"}}, "run_times": ["a search for a fragment's poses with the learned potential PET-MAD (91 atoms): 659 s on 16 vCPUs (Intel Xeon).", "a search for a step's saddles with the learned potential PET-MAD (91 atoms): 1,637 s on 16 vCPUs (AMD EPYC).", "rev-vdW-DF2 search for a saddle and its ends in our DFT code, with the learned potential PET-MAD choosing the steps, 2 runs (91 atoms): 656 to 721 s each on 16 vCPUs (AMD EPYC).", "rev-vdW-DF2 relaxation of a slab in our DFT code (84 atoms): 23 s on 16 vCPUs (AMD EPYC).", "rev-vdW-DF2 single point on a slab in our DFT code, with a search for lower electronic states, 3 runs (84 to 91 atoms): 35 to 480 s each on 16 vCPUs (AMD EPYC, Intel Xeon).", "r²SCAN+rVV10 single point on a slab in our DFT code, with a search for lower electronic states, 2 runs (84 to 91 atoms): 202 to 251 s each on 16 vCPUs (AMD EPYC, Intel Xeon).", "optB88-vdW single point on a slab in our DFT code, with a search for lower electronic states, 2 runs (84 to 91 atoms): 63 to 82 s each on 16 vCPUs (Intel Xeon).", "RPBE single point on a slab in our DFT code, with a search for lower electronic states, 2 runs (84 to 91 atoms): 44 to 101 s each on 16 vCPUs (Intel Xeon).", "searches for saddles and their ends with a learned potential, and not DFT (91 atoms): 45 s on one shared H100.", "rev-vdW-DF2 force constants of an adsorbate by finite differences in our DFT code, 2 runs (91 atoms): 247 to 663 s each on 16 vCPUs (AMD EPYC, Intel Xeon)."]}